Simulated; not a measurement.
{"material": "monolayer WSi₂N₄ on NiAl(110)", "family": "contacts to monolayer semiconductors", "design": {"channel": "WSi2N4", "contact": "NiAl", "face": null}, "system": "monolayer WSi₂N₄ on NiAl(110)", "channel": "WSi₂N₄", "contact": "NiAl", "contact_structure": "B2", "contact_face": "(110)", "method": "One unstrained sheet on a slab of the contact, relaxed in r²SCAN+rVV10 by our DFT code, with 0.1 eV of Gaussian smearing, from a structure that the learned potential PET-MAD had chosen and relaxed. The free sheet's HSE06 band edges, with spin–orbit shifts from r²SCAN in VASP, are placed by the electrostatic potential at the sheet's innermost atoms. The values are the cells' weighted mean.", "check_against_measurements": {"summary": "Against published spectra of 18 monolayers on clean conductors (such as those of Bruix et al.), hole barriers were 0.20 eV off (root mean square, and 0.64 at worst), and the change from one channel to another 0.13 eV off, while three monolayer transistors' electron barriers (Xing et al. and Liu et al.) were 0.16 to 0.63 eV under the calculated ones. The change from one contact to another is much less sure: in those spectra it was 0.23 eV off, no better than predicting no change (0.20), and in devices, mostly of thicker flakes that were calculated as one sheet, it was 0.34 eV off against 0.42, a gain that rests on one laboratory's series, with only 5 of 14 large calculated changes measured at half their size or more. One more measured contact gave no result, as its relaxation didn't settle. A later comparison, with one spectrum each of MoSSe, WSSe, PtTe₂, phosphorene, arsenene and PbI₂ (such as that of Sakano et al.), was worse: their hole barriers were 0.38 eV off (0.73 for phosphorene), and a change of channel 0.41 eV, against 0.73 for predicting none. Beyond those, only the dichalcogenides of Mo and W, PtSe₂, InSe and GaSe were compared. The other properties, the metallic compounds and most of the other contacts weren't.", "properties": {"electron barrier": {"bar": "missed, with an error of 0.23 eV in a change of contact in spectra, against 0.20 for predicting no change, though it met the bar in devices and, over all the spectra, for a change of channel", "least_change_taken_as_resolved": "0.45 eV"}, "hole barrier": {"bar": "missed, with an error of 0.23 eV in a change of contact in spectra, against 0.20 for predicting no change, though it met the bar in devices and, over all the spectra, for a change of channel", "least_change_taken_as_resolved": "0.45 eV"}}, "failed": {"a barrier's change between two contacts, against spectra": "an error in a change of 0.23 eV, against a bar of 0.40 and 0.20 for predicting no change, though it beat that against devices"}}, "limits": "This is an ideal, clean and static contact to an undoped sheet, unlike a metal that is evaporated straight onto one. The free sheet's edges are moved rigidly, which leaves out the contact's screening of the gap and the mixing of their states. Barriers read from transistors can be far lower. Only pure Fe, Co and Ni have spin, and no charge density wave is looked for, though a contact's free top layer can relax into one. The sheet can shift one thin slab's work function by up to about 0.3 eV.", "definitions": "The electron barrier is the sheet's conduction edge less the Fermi level, and the hole barrier the Fermi level less its valence edge. The spacing is between the two facing planes of atoms. The work of separation parts the two without letting either relax.", "free_sheet": {"structure": "MoSi₂N₄ type (α₁)", "lattice_A": [2.892, 2.892], "ionisation_energy_eV": 5.548, "electron_affinity_eV": 2.854}, "values": {"electron_barrier_eV": 1.643, "hole_barrier_eV": 1.051, "work_function_of_slab_underside_eV": 4.901, "vacuum_level_change_on_adding_sheet_eV": -0.399, "rigid_work_of_separation_J_per_m2": 0.327, "spacing_between_outer_planes_A": 3.608}, "cells": [{"contact_thickness": "5 planes", "contact_strains": [0.0122, -0.0083], "area_A2": 57.94, "weight": 0.5, "values": {"electron_barrier_eV": 1.631, "hole_barrier_eV": 1.063, "work_function_of_slab_underside_eV": 4.886, "vacuum_level_change_on_adding_sheet_eV": -0.395, "rigid_work_of_separation_J_per_m2": 0.326, "spacing_between_outer_planes_A": 3.611}, "largest_force_eV_per_A": 0.017, "structure_from_learned_potential": {"cell_A": [[2.892, 0.0, 0.0], [0.0, 20.035, 0.0], [0.0, 0.0, 33.541]], "symbols": ["W", "N", "Si", "N", "N", "Si", "N", "W", "N", "Si", "N", "N", "Si", "N", "W", "N", "Si", "N", "N", "Si", "N", "W", "N", "Si", "N", "N", "Si", "N", "W", "N", "Si", "N", "N", "Si", "N", "W", "N", "Si", "N", "N", "Si", "N", "W", "N", "Si", "N", "N", "Si", "N", "W", "N", "Si", "N", "N", "Si", "N", "Al", "Al", "Al", "Al", "Al", "Ni", "Ni", "Ni", "Ni", "Ni", "Al", "Al", "Al", "Al", "Al", "Ni", "Ni", "Ni", "Ni", "Ni", "Al", "Al", "Al", "Al", "Al", "Ni", "Ni", "Ni", "Ni", "Ni", "Al", "Al", "Al", "Al", "Al", "Ni", "Ni", "Ni", "Ni", "Ni", "Al", "Al", "Al", "Al", "Al", "Ni", "Ni", "Ni", "Ni", "Ni"], "positions_A": [[1.59, 18.729, 23.031], [1.588, 20.399, 24.298], [1.588, 20.397, 26.023], [3.034, 19.564, 26.532], [1.589, 20.397, 21.76], [1.591, 20.397, 20.034], [3.037, 19.563, 19.528], [3.035, 21.234, 23.029], [3.034, 22.903, 24.298], [3.034, 22.901, 26.024], [4.48, 22.067, 26.531], [3.035, 22.905, 21.761], [3.037, 22.905, 20.038], [4.483, 22.069, 19.537], [1.589, 23.739, 23.03], [1.588, 25.407, 24.301], [1.588, 25.405, 26.026], [3.034, 24.57, 26.533], [1.589, 25.409, 21.761], [1.59, 25.409, 20.035], [3.037, 24.574, 19.53], [3.035, 26.243, 23.032], [3.034, 27.911, 24.305], [3.034, 27.909, 26.03], [4.48, 27.074, 26.537], [3.035, 27.914, 21.766], [3.036, 27.915, 20.042], [4.482, 27.081, 19.536], [1.589, 28.747, 23.036], [1.588, 30.416, 24.306], [1.588, 30.413, 26.032], [3.035, 29.579, 26.54], [1.589, 30.417, 21.766], [1.59, 30.418, 20.04], [3.036, 29.584, 19.535], [3.035, 31.251, 23.037], [3.034, 32.921, 24.306], [3.034, 32.919, 26.032], [4.481, 32.084, 26.541], [3.035, 32.92, 21.766], [3.036, 32.92, 20.039], [4.481, 32.087, 19.534], [1.59, 33.755, 23.036], [1.589, 35.426, 24.304], [1.588, 35.424, 26.03], [3.035, 34.59, 26.539], [1.59, 35.424, 21.766], [1.591, 35.423, 20.04], [3.037, 34.59, 19.534], [3.036, 36.26, 23.034], [3.034, 37.93, 24.301], [3.034, 37.928, 26.026], [4.48, 37.095, 26.536], [3.036, 37.929, 21.762], [3.038, 37.929, 20.037], [4.483, 37.092, 19.536], [0.001, 16.033, 15.194], [0.005, 12.024, 15.204], [0.002, 8.015, 15.19], [0.0, 4.008, 15.197], [0.0, 0.003, 15.196], [1.448, 14.029, 15.035], [1.448, 10.02, 15.035], [1.447, 6.012, 15.027], [1.446, 2.006, 15.018], [1.446, 18.037, 15.023], [0.0, 18.032, 13.124], [0.0, 14.025, 13.124], [0.0, 10.018, 13.124], [0.0, 6.011, 13.124], [0.0, 2.003, 13.124], [1.446, 16.028, 13.073], [1.446, 12.021, 13.073], [1.446, 8.014, 13.073], [1.446, 4.007, 13.073], [1.446, 0.0, 13.073], [0.0, 0.0, 11.095], [0.0, 16.028, 11.095], [0.0, 12.021, 11.095], [0.0, 8.014, 11.095], [0.0, 4.007, 11.095], [1.446, 18.032, 11.093], [1.446, 14.025, 11.093], [1.446, 10.018, 11.093], [1.446, 6.011, 11.093], [1.446, 2.003, 11.093], [0.0, 2.003, 9.062], [0.0, 18.032, 9.062], [0.0, 14.025, 9.062], [0.0, 10.018, 9.062], [0.0, 6.011, 9.062], [1.446, 0.0, 9.118], [1.446, 16.028, 9.118], [1.446, 12.021, 9.118], [1.446, 8.014, 9.118], [1.446, 4.007, 9.118], [0.0, 4.007, 7.0], [0.0, 0.0, 7.0], [0.0, 16.028, 7.0], [0.0, 12.021, 7.0], [0.0, 8.014, 7.0], [1.446, 2.003, 7.147], [1.446, 18.032, 7.147], [1.446, 14.025, 7.147], [1.446, 10.018, 7.147], [1.446, 6.011, 7.147]]}, "structure_after_dft": {"cell_A": [[2.892, 0.0, 0.0], [0.0, 20.035, 0.0], [0.0, 0.0, 33.541]], "symbols": ["W", "N", "Si", "N", "N", "Si", "N", "W", "N", "Si", "N", "N", "Si", "N", "W", "N", "Si", "N", "N", "Si", "N", "W", "N", "Si", "N", "N", "Si", "N", "W", "N", "Si", "N", "N", "Si", "N", "W", "N", "Si", "N", "N", "Si", "N", "W", "N", "Si", "N", "N", "Si", "N", "W", "N", "Si", "N", "N", "Si", "N", "Al", "Al", "Al", "Al", "Al", "Ni", "Ni", "Ni", "Ni", "Ni", "Al", "Al", "Al", "Al", "Al", "Ni", "Ni", "Ni", "Ni", "Ni", "Al", "Al", "Al", "Al", "Al", "Ni", "Ni", "Ni", "Ni", "Ni", "Al", "Al", "Al", "Al", "Al", "Ni", "Ni", "Ni", "Ni", "Ni", "Al", "Al", "Al", "Al", "Al", "Ni", "Ni", "Ni", "Ni", "Ni"], "positions_A": [[1.581, 18.728, 22.703], [1.581, 20.397, 23.954], [1.581, 20.398, 25.688], [3.027, 19.563, 26.182], [1.581, 20.396, 21.452], [1.58, 20.399, 19.719], [3.026, 19.564, 19.224], [3.027, 21.232, 22.703], [3.027, 22.901, 23.954], [3.027, 22.901, 25.688], [4.473, 22.067, 26.182], [3.027, 22.902, 21.452], [3.026, 22.9, 19.719], [4.472, 22.067, 19.23], [1.581, 23.736, 22.703], [1.581, 25.405, 23.955], [1.581, 25.405, 25.689], [3.027, 24.57, 26.182], [1.581, 25.405, 21.451], [1.581, 25.406, 19.716], [3.026, 24.569, 19.223], [3.027, 26.24, 22.705], [3.027, 27.909, 23.958], [3.027, 27.91, 25.692], [4.473, 27.074, 26.185], [3.027, 27.911, 21.46], [3.028, 27.911, 19.728], [4.473, 27.078, 19.235], [1.581, 28.745, 22.709], [1.581, 30.415, 23.96], [1.581, 30.414, 25.693], [3.027, 29.579, 26.187], [1.582, 30.415, 21.457], [1.582, 30.414, 19.722], [3.028, 29.578, 19.236], [3.027, 31.25, 22.708], [3.028, 32.92, 23.959], [3.027, 32.919, 25.693], [4.473, 32.084, 26.187], [3.028, 32.919, 21.458], [3.028, 32.921, 19.724], [4.474, 32.085, 19.231], [1.582, 33.754, 22.708], [1.581, 35.425, 23.958], [1.581, 35.424, 25.692], [3.027, 34.59, 26.186], [1.582, 35.424, 21.458], [1.581, 35.424, 19.726], [3.028, 34.591, 19.237], [3.027, 36.259, 22.707], [3.027, 37.929, 23.955], [3.027, 37.929, 25.689], [4.473, 37.094, 26.184], [3.027, 37.928, 21.452], [3.027, 37.928, 19.716], [4.473, 37.092, 19.23], [0.0, 16.025, 15.704], [-0.002, 12.02, 15.705], [-0.0, 8.018, 15.7], [0.002, 4.013, 15.717], [0.002, -0.004, 15.719], [1.445, 14.024, 15.529], [1.445, 10.018, 15.527], [1.446, 6.016, 15.528], [1.448, 2.005, 15.538], [1.447, 18.028, 15.53], [0.0, 18.032, 13.63], [0.0, 14.025, 13.63], [0.0, 10.018, 13.63], [0.0, 6.011, 13.63], [0.0, 2.003, 13.63], [1.446, 16.028, 13.596], [1.446, 12.021, 13.596], [1.446, 8.014, 13.596], [1.446, 4.007, 13.596], [1.446, 0.0, 13.596], [0.0, 0.0, 11.607], [0.0, 16.028, 11.607], [0.0, 12.021, 11.607], [0.0, 8.014, 11.607], [0.0, 4.007, 11.607], [1.446, 18.032, 11.608], [1.446, 14.025, 11.608], [1.446, 10.018, 11.608], [1.446, 6.011, 11.608], [1.446, 2.003, 11.608], [0.0, 2.003, 9.587], [0.0, 18.032, 9.587], [0.0, 14.025, 9.587], [0.0, 10.018, 9.587], [0.0, 6.011, 9.587], [1.446, 0.0, 9.617], [1.446, 16.028, 9.617], [1.446, 12.021, 9.617], [1.446, 8.014, 9.617], [1.446, 4.007, 9.617], [0.0, 4.007, 7.499], [0.0, 0.0, 7.499], [0.0, 16.028, 7.499], [0.0, 12.021, 7.499], [0.0, 8.014, 7.499], [1.446, 2.003, 7.691], [1.446, 18.032, 7.691], [1.446, 14.025, 7.691], [1.446, 10.018, 7.691], [1.446, 6.011, 7.691]]}}, {"contact_thickness": "6 planes", "contact_strains": [0.0122, -0.0083], "area_A2": 57.94, "weight": 0.5, "values": {"electron_barrier_eV": 1.656, "hole_barrier_eV": 1.038, "work_function_of_slab_underside_eV": 4.917, "vacuum_level_change_on_adding_sheet_eV": -0.404, "rigid_work_of_separation_J_per_m2": 0.328, "spacing_between_outer_planes_A": 3.605}, "largest_force_eV_per_A": 0.006, "structure_from_learned_potential": {"cell_A": [[2.892, 0.0, 0.0], [0.0, 20.035, 0.0], [0.0, 0.0, 35.558]], "symbols": ["W", "N", "Si", "N", "N", "Si", "N", "W", "N", "Si", "N", "N", "Si", "N", "W", "N", "Si", "N", "N", "Si", "N", "W", "N", "Si", "N", "N", "Si", "N", "W", "N", "Si", "N", "N", "Si", "N", "W", "N", "Si", "N", "N", "Si", "N", "W", "N", "Si", "N", "N", "Si", "N", "W", "N", "Si", "N", "N", "Si", "N", "Al", "Al", "Al", "Al", "Al", "Ni", "Ni", "Ni", "Ni", "Ni", "Al", "Al", "Al", "Al", "Al", "Ni", "Ni", "Ni", "Ni", "Ni", "Al", "Al", "Al", "Al", "Al", "Ni", "Ni", "Ni", "Ni", "Ni", "Al", "Al", "Al", "Al", "Al", "Ni", "Ni", "Ni", "Ni", "Ni", "Al", "Al", "Al", "Al", "Al", "Ni", "Ni", "Ni", "Ni", "Ni", "Al", "Al", "Al", "Al", "Al", "Ni", "Ni", "Ni", "Ni", "Ni"], "positions_A": [[1.587, 18.729, 25.048], [1.586, 20.4, 26.315], [1.586, 20.398, 28.04], [3.032, 19.564, 28.549], [1.587, 20.398, 23.776], [1.589, 20.398, 22.052], [3.035, 19.563, 21.546], [3.033, 21.234, 25.045], [3.032, 22.903, 26.315], [3.032, 22.901, 28.041], [4.478, 22.068, 28.548], [3.033, 22.905, 23.778], [3.035, 22.906, 22.054], [4.481, 22.07, 21.554], [1.587, 23.739, 25.047], [1.586, 25.407, 26.318], [1.586, 25.405, 28.043], [3.032, 24.571, 28.55], [1.587, 25.409, 23.778], [1.588, 25.41, 22.052], [3.034, 24.575, 21.546], [3.033, 26.243, 25.049], [3.032, 27.911, 26.321], [3.032, 27.909, 28.047], [4.478, 27.074, 28.554], [3.033, 27.914, 23.783], [3.034, 27.915, 22.058], [4.48, 27.081, 21.553], [1.587, 28.748, 25.053], [1.586, 30.416, 26.323], [1.586, 30.414, 28.049], [3.032, 29.579, 28.557], [1.587, 30.417, 23.783], [1.588, 30.419, 22.057], [3.034, 29.584, 21.552], [3.033, 31.252, 25.054], [3.032, 32.921, 26.323], [3.032, 32.919, 28.049], [4.478, 32.084, 28.558], [3.032, 32.921, 23.783], [3.033, 32.921, 22.056], [4.478, 32.087, 21.551], [1.587, 33.756, 25.053], [1.586, 35.426, 26.321], [1.586, 35.424, 28.047], [3.033, 34.59, 28.556], [1.587, 35.424, 23.782], [1.589, 35.424, 22.057], [3.034, 34.591, 21.551], [3.033, 36.26, 25.051], [3.032, 37.931, 26.318], [3.032, 37.929, 28.044], [4.478, 37.095, 28.553], [3.033, 37.929, 23.779], [3.035, 37.929, 22.054], [4.481, 37.093, 21.553], [0.001, 16.033, 17.211], [0.004, 12.023, 17.22], [0.002, 8.014, 17.206], [0.0, 4.008, 17.213], [-0.0, 0.003, 17.212], [1.447, 14.029, 17.052], [1.448, 10.019, 17.051], [1.447, 6.011, 17.043], [1.446, 2.006, 17.035], [1.446, 18.037, 17.039], [0.0, 18.032, 15.141], [0.0, 14.025, 15.141], [0.0, 10.018, 15.141], [0.0, 6.011, 15.141], [0.0, 2.003, 15.141], [1.446, 16.028, 15.09], [1.446, 12.021, 15.09], [1.446, 8.014, 15.09], [1.446, 4.007, 15.09], [1.446, 0.0, 15.09], [0.0, 0.0, 13.109], [0.0, 16.028, 13.109], [0.0, 12.021, 13.109], [0.0, 8.014, 13.109], [0.0, 4.007, 13.109], [1.446, 18.032, 13.116], [1.446, 14.025, 13.116], [1.446, 10.018, 13.116], [1.446, 6.011, 13.116], [1.446, 2.003, 13.116], [0.0, 2.003, 11.098], [0.0, 18.032, 11.098], [0.0, 14.025, 11.098], [0.0, 10.018, 11.098], [0.0, 6.011, 11.098], [1.446, 0.0, 11.089], [1.446, 16.028, 11.089], [1.446, 12.021, 11.089], [1.446, 8.014, 11.089], [1.446, 4.007, 11.089], [0.0, 4.007, 9.062], [0.0, 0.0, 9.062], [0.0, 16.028, 9.062], [0.0, 12.021, 9.062], [0.0, 8.014, 9.062], [1.446, 2.003, 9.117], [1.446, 18.032, 9.117], [1.446, 14.025, 9.117], [1.446, 10.018, 9.117], [1.446, 6.011, 9.117], [0.0, 6.011, 7.0], [0.0, 2.003, 7.0], [0.0, 18.032, 7.0], [0.0, 14.025, 7.0], [0.0, 10.018, 7.0], [1.446, 4.007, 7.147], [1.446, 0.0, 7.147], [1.446, 16.028, 7.147], [1.446, 12.021, 7.147], [1.446, 8.014, 7.147]]}, "structure_after_dft": {"cell_A": [[2.892, 0.0, 0.0], [0.0, 20.035, 0.0], [0.0, 0.0, 35.558]], "symbols": ["W", "N", "Si", "N", "N", "Si", "N", "W", "N", "Si", "N", "N", "Si", "N", "W", "N", "Si", "N", "N", "Si", "N", "W", "N", "Si", "N", "N", "Si", "N", "W", "N", "Si", "N", "N", "Si", "N", "W", "N", "Si", "N", "N", "Si", "N", "W", "N", "Si", "N", "N", "Si", "N", "W", "N", "Si", "N", "N", "Si", "N", "Al", "Al", "Al", "Al", "Al", "Ni", "Ni", "Ni", "Ni", "Ni", "Al", "Al", "Al", "Al", "Al", "Ni", "Ni", "Ni", "Ni", "Ni", "Al", "Al", "Al", "Al", "Al", "Ni", "Ni", "Ni", "Ni", "Ni", "Al", "Al", "Al", "Al", "Al", "Ni", "Ni", "Ni", "Ni", "Ni", "Al", "Al", "Al", "Al", "Al", "Ni", "Ni", "Ni", "Ni", "Ni", "Al", "Al", "Al", "Al", "Al", "Ni", "Ni", "Ni", "Ni", "Ni"], "positions_A": [[1.578, 18.726, 24.662], [1.578, 20.396, 25.913], [1.578, 20.396, 27.647], [3.024, 19.562, 28.141], [1.578, 20.395, 23.411], [1.578, 20.398, 21.678], [3.023, 19.563, 21.183], [3.024, 21.231, 24.662], [3.024, 22.9, 25.913], [3.024, 22.9, 27.647], [4.47, 22.066, 28.141], [3.024, 22.901, 23.412], [3.024, 22.898, 21.678], [4.47, 22.066, 21.19], [1.578, 23.735, 24.662], [1.578, 25.404, 25.914], [1.578, 25.404, 27.648], [3.024, 24.569, 28.142], [1.578, 25.404, 23.41], [1.578, 25.405, 21.675], [3.024, 24.568, 21.182], [3.024, 26.239, 24.664], [3.025, 27.908, 25.917], [3.025, 27.908, 27.651], [4.47, 27.073, 28.144], [3.025, 27.91, 23.418], [3.025, 27.91, 21.687], [4.471, 27.077, 21.193], [1.579, 28.744, 24.668], [1.579, 30.414, 25.918], [1.579, 30.413, 27.652], [3.025, 29.578, 28.146], [1.579, 30.414, 23.416], [1.58, 30.412, 21.681], [3.026, 29.577, 21.196], [3.025, 31.248, 24.667], [3.025, 32.918, 25.918], [3.025, 32.918, 27.652], [4.471, 32.083, 28.146], [3.025, 32.918, 23.416], [3.026, 32.92, 21.683], [4.472, 32.084, 21.191], [1.579, 33.753, 24.667], [1.579, 35.424, 25.917], [1.579, 35.423, 27.651], [3.025, 34.588, 28.145], [1.579, 35.423, 23.417], [1.579, 35.422, 21.685], [3.025, 34.59, 21.196], [3.025, 36.258, 24.665], [3.025, 37.928, 25.914], [3.024, 37.928, 27.648], [4.47, 37.093, 28.142], [3.025, 37.927, 23.41], [3.024, 37.927, 21.674], [4.47, 37.09, 21.188], [-0.0, 16.025, 17.673], [-0.002, 12.02, 17.673], [-0.001, 8.018, 17.669], [0.002, 4.014, 17.687], [0.002, -0.004, 17.688], [1.445, 14.023, 17.49], [1.445, 10.018, 17.488], [1.446, 6.016, 17.489], [1.448, 2.004, 17.499], [1.447, 18.027, 17.491], [0.0, 18.032, 15.592], [0.0, 14.025, 15.592], [0.0, 10.018, 15.592], [0.0, 6.011, 15.592], [0.0, 2.003, 15.592], [1.446, 16.028, 15.567], [1.446, 12.021, 15.567], [1.446, 8.014, 15.567], [1.446, 4.007, 15.567], [1.446, 0.0, 15.567], [0.0, 0.0, 13.565], [0.0, 16.028, 13.565], [0.0, 12.021, 13.565], [0.0, 8.014, 13.565], [0.0, 4.007, 13.565], [1.446, 18.032, 13.588], [1.446, 14.025, 13.588], [1.446, 10.018, 13.588], [1.446, 6.011, 13.588], [1.446, 2.003, 13.588], [0.0, 2.003, 11.564], [0.0, 18.032, 11.564], [0.0, 14.025, 11.564], [0.0, 10.018, 11.564], [0.0, 6.011, 11.564], [1.446, 0.0, 11.542], [1.446, 16.028, 11.542], [1.446, 12.021, 11.542], [1.446, 8.014, 11.542], [1.446, 4.007, 11.542], [0.0, 4.007, 9.538], [0.0, 0.0, 9.538], [0.0, 16.028, 9.538], [0.0, 12.021, 9.538], [0.0, 8.014, 9.538], [1.446, 2.003, 9.56], [1.446, 18.032, 9.56], [1.446, 14.025, 9.56], [1.446, 10.018, 9.56], [1.446, 6.011, 9.56], [0.0, 6.011, 7.444], [0.0, 2.003, 7.444], [0.0, 18.032, 7.444], [0.0, 14.025, 7.444], [0.0, 10.018, 7.444], [1.446, 4.007, 7.643], [1.446, 0.0, 7.643], [1.446, 16.028, 7.643], [1.446, 12.021, 7.643], [1.446, 8.014, 7.643]]}}], "run_times": ["starting structure from the learned potential PET-MAD, 2 runs (106 to 116 atoms): 124 to 127 s each on 16 vCPUs (AMD EPYC).", "r²SCAN+rVV10 relaxation in our DFT code, 2 runs (106 to 116 atoms): 688 to 742 s each on 60 vCPUs (AMD EPYC).", "r²SCAN+rVV10 single point in our DFT code, 2 runs (106 to 116 atoms): 152 to 183 s each on 60 vCPUs (AMD EPYC).", "r²SCAN+rVV10 single points on the whole and its two parts in our DFT code, 2 runs (106 to 116 atoms): 176 to 196 s each on 60 vCPUs (AMD EPYC)."]}